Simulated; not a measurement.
{"formula": "ZnIn2SnSb4", "space_group": "I-42m", "property": "quasiparticle band gap", "method": {"name": "G₀W₀ from HSE06, without phonons or spin–orbit coupling", "program": "dft", "known_error": "In our tests on six crystals whose gaps in r²SCAN are too narrow to start from, G₀W₀ from HSE06 without spin–orbit coupling was 0.1 to 0.5 eV wider than the measured gap."}, "notes": ["Spin–orbit coupling on In, Sb and Sn can narrow the gap by tenths of an eV or more where their p or d states form a band edge, above all a degenerate one.", "The DFT code gives the quasiparticle levels, and our own scripts extrapolate them in plane waves and k-points and interpolate them onto a denser mesh of k-points."], "values": {"band_gap_eV": 0.43, "gap_type": "direct", "valence_top_at": "Γ", "conduction_bottom_at": "Γ", "least_direct_gap_eV": 0.43, "numerical_error_eV": 0.06, "quasiparticle_weight_at_valence_top": 0.75, "quasiparticle_weight_at_conduction_bottom": 0.76, "gap_between_the_same_states_in_HSE06_eV": 0.41, "gap_between_the_same_states_with_bare_exchange_eV": 4.5, "band_gap_with_spin_orbit_eV": null}, "structure": {"cell": {"a": 6.397, "c": 12.844}, "sites": [["Zn", "2a", 0, 0, 0], ["In", "4d", 0, 0.5, 0.25], ["Sn", "2b", 0, 0, 0.5], ["Sb", "8i", 0.2374, 0.2374, 0.12]], "relaxed_in": "r²SCAN+rVV10", "starting_structure": "a calculated one, made by putting other elements into a structure from the Materials Project or the Crystallography Open Database and relaxing it with the learned potential PET-OMat"}, "ground_state": {"method": "r²SCAN+rVV10", "program": "dft", "energy_above_hull_meV_per_atom": 5, "band_gap_eV": 0.11, "band_gap_with_spin_orbit_eV": 0.0, "magnetic_order": "none"}, "notes_on_the_results": {"notes": ["On 75 k-points, with the screening and the empty bands cut off at 100 eV, G₀W₀'s gap is an unconverged 0.53 eV. Extrapolating the mesh, from 32 and 75 points, changes that by +0.03 eV. Extrapolating the basis, by runs with harder PAW files and cutoffs of up to 260 eV on a coarser mesh, and by a remainder that is fitted to higher cutoffs in small cells, changes it by −0.14 eV. The numerical error is about ±0.06 eV, mostly from the basis.", "The gap with spin–orbit coupling isn't given as a value. The coupling leaves r²SCAN with little or no gap. Adding its shifts all the same would leave 0.31 eV, which may be far out."]}, "run_times": {"this_property": ["G₀W₀@HSE06 quasiparticle energies with their ground state, 4 runs (8 atoms): from 31 s (4 k-points, 726 bands, 105 eV screening cutoff) to 1.8 min (4 k-points, 2,586 bands, 260 eV screening cutoff) on 16 vCPUs (AMD EPYC), summing to 3.9 min.", "G₀W₀@HSE06 quasiparticle energies with their ground state (8 atoms, 75 k-points, 653 bands, 100 eV screening cutoff): 80 s on 60 vCPUs (Intel Xeon).", "G₀W₀@HSE06 quasiparticle energies with their ground state (8 atoms, 4 k-points, 653 bands, 100 eV screening cutoff): 43 s on 4 vCPUs (AMD EPYC).", "r²SCAN+rVV10 single point with band energies (8 atoms, 5×5×5 k-mesh, bands at 15 k-points): 14 s on 4 vCPUs (AMD EPYC).", "r²SCAN single point, 2 runs (8 atoms): 12 s (147 k-points) and 13 s (32 k-points) on 4 vCPUs (Intel Xeon).", "r²SCAN single point with band energies (8 atoms, 5×5×5 k-mesh, bands at 61 k-points): 10 s on 16 vCPUs (Intel Xeon).", "r²SCAN single point with band energies, 3 runs (8 atoms, 5×5×5 k-mesh): from 6 s (bands at 3 k-points) to 12 s (bands at 2 k-points) on 4 vCPUs (AMD EPYC), summing to 26 s.", "r²SCAN+SOC single point with band energies (8 atoms, 75 k-points, with a search for the band edges over many further k-points): 61 s on 16 vCPUs (AMD EPYC).", "r²SCAN+rVV10 single point with band energies (8 atoms, 5×5×5 k-mesh, bands at 2 k-points): 9 s on 4 vCPUs (AMD EPYC).", "Together these used 2.8 vCPU-hours."]}}